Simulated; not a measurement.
{"formula": "SrCa3Ag4", "space_group": "P4/mmm", "property": "Bader charges", "method": {"name": "r²SCAN, with Bader's analysis of the density", "program": "our DFT code", "known_error": "In our tests on over 100 crystals, our DFT code's and VASP's mean charges of an element differed by 0.01 e in the median, and by about 0.3 e at most, in perchlorates, where our DFT code's match a calculation with all the electrons."}, "notes": ["A Bader charge is not an oxidation state: in a salt it's usually smaller, and in an alloy it also counts how the atoms share the space.", "Our own script averages the atoms' charges, and gives any maximum of the density on a bond between two like atoms of a non-metal or metalloid to those atoms.", "Electrons between the atoms, as in an electride, count as an atom's unless the density has a maximum there."], "values": {"mean_charges_e": {"Sr": 1.28, "Ca": 1.34, "Ag": -1.32}, "mean_basin_volumes_Å3": {"Sr": 20.5, "Ca": 15.5, "Ag": 35.7}}, "structure": {"cell": {"a": 5.314, "c": 7.417}, "sites": [["Sr", "1a", 0, 0, 0], ["Ca", "1b", 0, 0, 0.5], ["Ca", "1c", 0.5, 0.5, 0], ["Ca", "1d", 0.5, 0.5, 0.5], ["Ag", "4i", 0, 0.5, 0.2663]], "relaxed_in": "r²SCAN", "starting_structure": "a calculated one from the Alexandria database"}, "ground_state": {"method": "r²SCAN", "program": "our DFT code", "energy_above_hull_meV_per_atom": 45, "magnetic_order": "none"}, "notes_on_the_results": {"notes": ["The remaining notes are on the crystal's structure and ground state.", "Another structure of this formula, one from the Materials Project in space group Pmm2, lies 34 meV per atom below the crystal."]}, "run_times": {"this_property": ["Our DFT code, r²SCAN single point with Bader charges (8 atoms, 490 k-points): 13 s on 4 vCPUs (Intel Xeon)."]}}